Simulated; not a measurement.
{"series": "N atoms through sheets with one chalcogen vacancy in the upper face", "what_changes": "the sheet", "about": "These values are gathered from the members' own records, and the series may have further members that aren't given here. A pair of members is compared in the methods that have both. The methods disagree on it if two put it in opposite orders, each by more than any stated margin, and it's otherwise too close to tell if one is within that margin. Signs are counted likewise. A percentage is null where the mean size is within the margin. Agreement between methods doesn't show that they're right.", "quantities": [{"quantity": "the atom's binding energy in the deepest minimum that was found at the opening with the sheet's atoms in their places, from the free atom (positive where it binds), in eV", "methods_and_checks": ["Plane-wave PAW DFT in VASP 6.6.1, on a neutral, free-standing sheet. r²SCAN+rVV10 (in TaS₂ and NbS₂, rev-vdW-DF2) relaxed the minima and paths, which the learned potential PET-MAD-S 1.6 proposed, and the other functionals are single points at its structures. Energies are static, with no zero-point terms. This kind missed its only measured barrier: r²SCAN+rVV10 gives 4.2 eV for H through flat graphene, four times the 1.0 eV that one lab infers for it (Sun et al., arXiv:1912.09220), perhaps of another process. H's binding to graphene is within 3% of a value inferred from its lifetime on graphite, and Si's bond in graphene's vacancy within 4% of its imaged length. Six of seven observed sites or moments are right. The exception is H on h-BN, which is seen on B in a thin film, and here rests unbonded. Nothing is checked for the chalcogenides, or for a barrier at a defect. The search can miss a lower path or minimum. Two random cases that were searched again, harder and from another seed, gave the same within 1 meV, which is too few to say how often. The cell's size is still untested for atoms. The other functionals are at the main one's lattice constant, so part of their spread is strain. In graphene and h-BN, RPBE gains about 0.8 eV for each Å by which the sheet's bonds lengthen in all, which can be most of a low barrier, and rev-vdW-DF2 a third of that. "], "members": [{"member": "monolayer 1H-MoS₂", "r²SCAN+rVV10": 5.86, "HSE06+D3(BJ)": 5.82, "rev-vdW-DF2": 6.19, "RPBE+D3(0)": 5.79}, {"member": "monolayer 1H-WS₂", "r²SCAN+rVV10": 6.17, "HSE06+D3(BJ)": 6.15, "rev-vdW-DF2": 6.49, "RPBE+D3(0)": 6.1}], "agreement": {"margin": 0.1, "all methods": {"on_each_member's_sign": {"agree": 2, "disagree": 0}, "on_each_pair's_order": {"agree": 1, "disagree": 0}}, "HSE06+D3(BJ) against r²SCAN+rVV10": {"on_each_member's_sign": {"agree": 2, "disagree": 0}, "on_each_pair's_order": {"agree": 1, "disagree": 0}, "mean_difference": -0.03, "mean_absolute_difference_as_percent_of_the_mean_size": 0.5, "mean_absolute_difference_in_changes_between_members_as_percent_of_their_mean_size": 6.5}, "rev-vdW-DF2 against r²SCAN+rVV10": {"on_each_member's_sign": {"agree": 2, "disagree": 0}, "on_each_pair's_order": {"agree": 1, "disagree": 0}, "mean_difference": 0.325, "mean_absolute_difference_as_percent_of_the_mean_size": 5.4, "mean_absolute_difference_in_changes_between_members_as_percent_of_their_mean_size": 3.2}, "RPBE+D3(0) against r²SCAN+rVV10": {"on_each_member's_sign": {"agree": 2, "disagree": 0}, "on_each_pair's_order": {"agree": 1, "disagree": 0}, "mean_difference": -0.07, "mean_absolute_difference_as_percent_of_the_mean_size": 1.2, "mean_absolute_difference_in_changes_between_members_as_percent_of_their_mean_size": 0.0}}}]}